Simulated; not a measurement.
{"formula": "EuSc2Se4", "space_group": "Pnma", "property": "effective masses", "method": {"name": "r²SCAN without spin–orbit coupling or phonons, as the bare bands' conductivity masses, averaged over each edge's carriers at 300 K", "program": "The DFT code and BoltzTraP2 26.3.1", "known_error": "We have no test on magnets or on bands as narrow as its holes', whose masses depend strongly on the functional, and whose real carriers often hop as small polarons."}, "notes": ["A carrier's mass is the harmonic mean over directions.", "The distance to the next band is the least at one k-point, among the states within 0.1 eV of the edge.", "Spin–orbit coupling on its heavy atoms can change the masses markedly.", "The moments are held in their order, which a real crystal may have lost at 300 K. Another order, even of nearly the same energy, can halve or double a heavy mass.", "Values are capped at 50 mₑ. A heavier mass is only rough, and the interpolation's noise can make it far too light.", "r²SCAN puts europium's filled 4f states too high, so the holes here may be theirs where a real crystal's aren't.", "The remaining notes are on the crystal's structure and ground state.", "r²SCAN can make the volume of a compound of divalent Eu 5% too small.", "r²SCAN puts europium's filled 4f states too high, so the real gap may be much wider than r²SCAN's.", "r²SCAN can choose the wrong magnetic order, or give one to a crystal that really has none."], "caution": "Some of these results are doubtful; see the notes after them.", "structure": {"cell": {"a": 12.142, "b": 3.938, "c": 14.238}, "sites": [["Eu", "4c", 0.2385, 0.25, 0.1688], ["Sc", "4c", 0.0565, 0.25, 0.3889], ["Sc", "4c", 0.0834, 0.25, 0.9037], ["Se", "4c", 0.0916, 0.25, 0.5747], ["Se", "4c", 0.2973, 0.25, 0.8366], ["Se", "4c", 0.3749, 0.25, 0.5308], ["Se", "4c", 0.4696, 0.25, 0.2851]], "relaxed_in": "r²SCAN", "starting_structure": "a calculated one from the Materials Project"}, "values": {"electron_mass_mₑ": 0.77, "electron_masses_by_direction_mₑ": {"along b": 0.39, "along c": 1.1, "along a": 2.2}, "electron_density_of_states_mass_mₑ": 0.95, "effective_density_of_conduction_states_at_300_K_per_cm3": 2.3e+19, "conduction_bottom_at": "Γ", "distance_to_the_next_conduction_band_of_its_spin_eV": 0.08, "hole_mass_mₑ": "over 50", "hole_masses_by_direction_mₑ": {"along b": "over 50", "along c": "over 50", "along a": "over 50"}, "hole_density_of_states_mass_mₑ": 39, "effective_density_of_valence_states_at_300_K_per_cm3": 6.2e+21, "valence_top_at": "Γ", "distance_to_the_next_valence_band_of_its_spin_eV": 0.0}, "ground_state": {"method": "r²SCAN", "program": "dft", "energy_above_hull_meV_per_atom": 0, "magnetic_order": "antiferromagnetic", "kind_of_order_is_decided_in_this_method": false}, "notes_on_the_results": {"notes": ["Holes, whose edge lies at Γ: 96 mₑ along b, 720 along c and 1100 along a, with a harmonic mean of 240. Their density-of-states mass, with all bands and valleys, is 39.3 mₑ. Two bands of one spin meet at the edge, to within 5 meV.", "The gap of these bands, 0.15 eV, is well under HSE06's, 1.48, so their edges may be other states than the real ones, or have other shapes.", "The remaining notes are on the crystal's structure and ground state.", "The magnetic order is undecided, since the lowest states are too close to rank with confidence."]}, "run_times": {"this_property": ["r²SCAN single point with band energies, 6 runs (28 atoms, 56 k-points, spin-polarised): from 1.9 min (bands at 28 k-points) to 18 min (bands at 320 k-points) on 16 vCPUs (Intel Xeon), summing to 49 min.", "BoltzTraP2, band interpolation and Boltzmann transport (28 atoms, 36 bands, 318 irreducible k-points): 28 s on 4 vCPUs (AMD EPYC).", "Together these used 13 vCPU-hours."]}}